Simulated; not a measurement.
{"formula": "LaAu2Ge2", "space_group": "P4/nmm", "property": "optical response and colour of a metal", "method": {"name": "r²SCAN", "program": "dft", "known_error": "In our tests on 21 metals, its reflectance near 633 nm missed the measured one by 4 percentage points in the median, but by 19 to 28 in copper, TiN and AuAl₂, and in an earlier test by 38 in VN."}, "notes": ["The spectrum is that of independent particles, without local fields or spin–orbit coupling. The free electrons' damping isn't calculated, but taken as 0.1 eV. The transitions between bands are smeared by 0.1 eV, and their lifetimes, which would smooth peaks and dips, are left out.", "A reflectance is a flat surface's at normal incidence, and the colour is that of its mirror reflection in daylight. They and ε are means over polarisations. The film is free-standing and has that mean ε, and the sunlight is AM1.5G. The sphere is far smaller than the wavelength, and a value for a range is a mean over photon energy.", "r²SCAN puts the filled d bands of Au too high, so any transitions from them begin too low, in a true metal by some tenths of an eV. r²SCAN misplaces the f levels of La, so the transitions from or to them are unreliable.", "The lowest plasmon is taken as the first energy at which ε₁ rises through zero with an ε₂ under 2, or under 5 if that zero is sharp. The strongest peak of energy loss can lie far higher. Over 8 eV ε₁ often grazes zero, so the plasmon can be many eV wide, and another zero could have counted. Its energy hasn't been tested against measurement."], "values": {"unscreened_plasma_energy_of_free_electrons_eV": 4.4, "least_unscreened_plasma_energy_over_polarisations_eV": 3.43, "polarisation_of_plasmon_and_onset": "across c", "lowest_plasmon_eV": 12.86, "interband_onset_eV": null, "reflectance_percent": {"450 nm": 54, "550 nm": 55, "633 nm": 54, "650 nm": 53}, "permittivity_at_633_nm": {"ε1": 2.0, "ε2": 22}, "interband_ε2": {"0.5 eV": 68, "0.75 eV": 43, "1 eV": 32, "1.25 eV": 20, "1.5 eV": 16, "2 eV": 22, "3 eV": 13, "5 eV": 6.9}, "colour_CIELAB": {"L*": 79, "a*": -1, "b*": 1, "C*": 1}, "sunlight_absorbed_by_an_opaque_piece_percent": 41, "daylight_through_a_10_nm_film_percent": 21, "width_of_hyperbolic_range_eV": 0.0, "absorption_of_a_small_sphere_in_water_um2_per_um3": {"400 to 700 nm": 15, "700 to 1350 nm": 6.4}, "mean_interband_ε2_from_800_to_2500_nm": 33}, "structure": {"origin_choice": 2, "cell": {"a": 4.513, "c": 10.352}, "sites": [["La", "2c", 0.25, 0.25, 0.2497], ["Au", "2a", 0.75, 0.25, 0], ["Au", "2c", 0.25, 0.25, 0.6256], ["Ge", "2b", 0.75, 0.25, 0.5], ["Ge", "2c", 0.25, 0.25, 0.8679]], "relaxed_in": "r²SCAN", "starting_structure": "a calculated one from the Open Quantum Materials Database"}, "ground_state": {"method": "r²SCAN", "program": "dft", "energy_above_hull_meV_per_atom": 0, "magnetic_order": "none"}, "notes_on_the_results": {"notes": ["The free electrons' plasma energy is 4.40 eV (4.8 across c and 3.4 along c). The plasmon is given for light polarised across c, where the crystal conducts best. That polarisation's ε₁ first rises through zero at 1.53 eV, but with an ε₂ of 18 that is too damped to count as a plasmon. The lowest zero that is sharp, or has little loss, is the plasmon at 12.86 eV.", "Up to 8 eV, the mean ε₂ of the transitions between bands has a local peak of 22 at 2.0 eV. For light polarised across c, the ε₂ of the transitions between bands is already over 1 at 0.3 eV, the lowest energy that is looked at, so no onset is given. A clear window, in which it stays under 1 just above the plasmon, is looked for only where the plasmon lies under 5 eV.", "At 633 nm, depending on the polarisation, it reflects 55% across c and 52% along c, a contrast of 3 points.", "The absorption of a small sphere of it in water has no strong, clear peak between 0.5 and 5 eV, but rises to 72 μm² per μm³ by 5 eV. The sphere's plasmon needs ε₁ near −3.5 and a small ε₂.", "From 2.08 eV to 2.50 eV, ε₁ is negative for one polarisation and positive for another, and that is the widest of several such stretches. But to count as hyperbolic it has to be larger in size than ε₂ in both, and no such range is 0.05 eV wide. Within that stretch it comes nearest at 2.24 eV, where ε is −2.2 + 22i across c and 1.5 + 18i along c."]}, "run_times": {"this_property": ["r²SCAN single point with independent-particle optics (10 atoms, 294 k-points, 147-point k-mesh for the optics, 163 bands, k·p interpolation between the k-points): 1.7 min on 4 vCPUs (AMD EPYC)."]}}